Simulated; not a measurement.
{"formula": "KPbBi", "space_group": "Imm2", "property": "band gap", "method": {"name": "HSE06, without phonons or spin–orbit coupling, but for the values that name the coupling", "program": "dft", "known_error": "In our tests HSE06 closed several narrow gaps, of up to 0.3 eV, and an optical one of 0.75 eV. A zero can also be false where the real crystal has a lower symmetry."}, "caution": "The crystal's structure or ground state is in some doubt; see the notes after the results.", "values": {"band_gap_eV": 0.0, "band_gap_with_spin_orbit_eV": 0.0}, "structure": {"cell": {"a": 6.619, "b": 6.726, "c": 9.593}, "sites": [["K", "2a", 0, 0, 0], ["K", "2b", 0, 0.5, 0.2482], ["Pb", "4c", 0.2436, 0, 0.3822], ["Bi", "4d", 0, 0.2409, 0.6141]], "relaxed_in": "r²SCAN+rVV10", "starting_structure": "a calculated one from the Materials Project"}, "ground_state": {"method": "r²SCAN+rVV10", "program": "dft", "energy_above_hull_meV_per_atom": 8, "band_gap_eV": 0.0, "band_gap_with_spin_orbit_eV": 0.0, "magnetic_order": "none"}, "notes_on_the_results": {"notes": ["When HSE06 is made self-consistent with spin–orbit coupling, there is still no gap.", "The remaining notes are on the crystal's structure and ground state.", "The crystal lies 8 meV per atom above another structure of this formula, one from OQMD in space group Pnma."]}, "run_times": {"this_property": ["HSE06 single point with band energies (6 atoms, 4×4×4 k-mesh, bands at 8 k-points): 22 s on 16 vCPUs (Intel Xeon).", "r²SCAN+SOC single point with band energies (6 atoms, 5×5×5 k-mesh, with a search for the band edges over many further k-points): 47 s on 16 vCPUs (Intel Xeon).", "HSE06+SOC single point with band energies (6 atoms, 4×4×4 k-mesh, bands at 2 k-points): 5.0 min on 16 vCPUs (Intel Xeon).", "r²SCAN single point, 2 runs (6 atoms): 11 s (48 k-points) and 25 s (432 k-points) on 4 vCPUs (Intel Xeon).", "r²SCAN single point with band energies (6 atoms, 200 k-points, bands at 176 k-points): 18 s on 16 vCPUs (Intel Xeon).", "Together these used 1.7 vCPU-hours."]}}